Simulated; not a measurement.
{"formula": "Na3Ce2PuS6", "space_group": "C2/m", "property": "refractive index and optical absorption", "method": {"name": "r²SCAN by independent particles, moved to HSE06's gap, without excitons, local fields, phonons or spin–orbit coupling", "program": "dft", "known_error": "We have no test on magnets, and in our tests on 54 other crystals with direct gaps over 1.2 eV, it missed the refractive index measured below the gap by 3% on average."}, "notes": ["Spin–orbit coupling, which is left out, splits a partly filled f shell, and may change the gap and this spectrum markedly.", "The onsets share the error of HSE06's gap. We have no test on such magnets, and in our tests on four magnetic dioxides of actinides HSE06 missed the measured gap by 0.3 eV on average.", "The remaining notes are on the crystal's structure and ground state.", "r²SCAN leaves the 4f electron of trivalent Ce at the Fermi level, which can make an insulator a metal. A partly filled 4f shell has several states in r²SCAN, and a calculation can end in one that is up to 0.1 eV per atom above the lowest.", "A partly filled 5f shell has several states in r²SCAN, and a calculation can end in one that is up to 0.1 eV per atom above the lowest, with another gap and another ranking of the magnetic orders.", "r²SCAN puts the filled 5f levels of plutonium too high and the empty ones too low, so the real gap may be much wider than r²SCAN's.", "r²SCAN can choose the wrong magnetic order, or give one to a crystal that really has none."], "caution": "Some of these results are doubtful; see the notes after them.", "values": {"refractive_index_at_long_wavelengths": 2.08, "electronic_permittivity": 4.34, "refractive_index_at_589_nm": 2.15, "refractive_index_at_589_nm_by_polarisation": {"nearly perpendicular to the ab plane": 2.03, "along b": 2.19, "at 3° from a": 2.23}, "birefringence_at_long_wavelengths": 0.155, "birefringence_at_589_nm": 0.192, "abbe_number": 17, "onset_of_direct_absorption_at_1_per_μm_eV": 2.82, "onset_above_band_gap_eV": 0.0, "onset_of_direct_absorption_at_10_per_μm_eV": 4.6, "direct_absorption_at_589_nm_per_μm": 0, "efficiency_of_an_ideal_solar_cell_0.5_μm_thick_by_direct_absorption_percent": 4.0}, "structure": {"cell": {"a": 7.188, "b": 12.417, "c": 7.023, "beta": 109.87}, "sites": [["Na", "2a", 0, 0, 0], ["Na", "4g", 0, 0.3336, 0], ["Ce", "4h", 0, 0.1666, 0.5], ["Pu", "2d", 0, 0.5, 0.5], ["S", "4i", 0.2484, 0, 0.7333], ["S", "8j", 0.2424, 0.3357, 0.7338]], "relaxed_in": "r²SCAN", "starting_structure": "a calculated one from the Alexandria database"}, "ground_state": {"method": "r²SCAN", "program": "dft", "energy_above_hull_meV_per_atom": 0, "magnetic_order": "antiferromagnetic"}, "notes_on_the_results": {"notes": ["Every transition is moved up by 2.39 eV, which makes the least direct gap 2.82 eV, as in HSE06. That is also its band gap, to within 0.02 eV.", "The transition across r²SCAN's least direct gap is forbidden or nearly so: its Kane energy 2|p|²/m is under 0.01 eV. No transition at that point up to 3.0 eV higher has a mean Kane energy of 1 eV.", "Some polarisation reaches 1 per μm at 2.82 eV, but from 3.06 to 3.34 eV none does, and only at 3.39 eV do they all. The first polarisation lies at 6° from a and the last at 10° from c, 66° apart. In between, the strongest absorption falls back to 0.00 per μm, at 3.21 eV.", "Up to 10 eV, the mean ε₂, smoothed by 0.1 eV, has peaks of 1.7 at 4.8 eV, 5.8 at 6.7 eV and 8.3 at 9.6 eV.", "Sunlight (AM1.5G) offers 3.0 mA/cm² above the band gap of 2.81 eV, of which a film 500 nm thick on a mirror, with no reflection at its front, absorbs 1.8. With only the radiative loss of a perfect absorber with that gap, a film's efficiency would be 4.0%. That is as uncertain as the absorption near the edge.", "The shift exceeds the gap that it corrects, so the strength of the absorption near the edge is uncertain. Where that absorption is strong, the index is uncertain too, even at long wavelengths. In a magnet one shift for all transitions is crude, and those within an ion's own shell, which colour many such crystals, are missing. With Pu, spin–orbit coupling could lower the edge by anything from almost nothing to about 1.2 eV, and no value from this spectrum is corrected for that. If p, d or f levels of Pu form a band edge, spin–orbit coupling mixes them, which can brighten a weak or forbidden transition, though not one that parity forbids, and can shrink the spread between polarisations. r²SCAN misplaces the f levels of Ce and Pu, so the transitions from or to them are unreliable.", "A weaker band lies below the main absorption, and the onset at 1 per μm may be either's.", "The remaining notes are on the crystal's structure and ground state.", "The ground state's moments on plutonium are the spins alone, without the orbital moments that spin–orbit coupling brings. The real moments on plutonium, and their order, may be quite different, or they may vanish."]}, "run_times": {"this_property": ["HSE06 single point with band energies, 2 runs (24 atoms, 12 k-points, bands at 9 k-points, spin-polarised): 20 to 86 min each on 16 vCPUs (AMD EPYC).", "PBEsol+U single point, with its SCF unconverged (24 atoms, 4 k-points, spin-polarised): 1.9 min on 4 vCPUs (Intel Xeon).", "PBEsol+U single point, 2 runs (24 atoms, 4 k-points, spin-polarised): 62 s to 6.0 min each on 4 vCPUs (Intel Xeon).", "PBEsol+U search for the lowest filling of the orbitals (24 atoms, 4 k-points, spin-polarised, light settings): 12 min on 4 vCPUs (Intel Xeon).", "r²SCAN single point with independent-particle optics, 2 runs (24 atoms, 90 k-points, spin-polarised): 3.1 min (1 k-point for the optics, 102 empty bands) and 46 min (180 empty bands, k·p interpolation between the k-points) on 16 vCPUs (Intel Xeon).", "Together these used 43 vCPU-hours."]}}